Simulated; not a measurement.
{"formula": "Ti4InN", "space_group": "Cmcm", "property": "plasma frequency and Fermi velocity", "method": {"name": "r²SCAN", "program": "The DFT code and BoltzTraP2 26.3.1", "known_error": "In our tests on 28 metals, its plasma frequencies missed the measured ones by 13% in the median and were mostly too high, most of all in the magnets Fe and FeSn, at 1.7 and 2.6 times the measured."}, "notes": ["BoltzTraP2 interpolated the bands from 509 irreducible k-points. The sums over the Fermi surface are at 300 K, without spin–orbit coupling. The plasma frequency is Drude's, unscreened. All electrons are taken to have one mean free path λ, which isn't calculated. Correlations that make electrons heavier are left out.", "These are the figures of the magnetic order that is given, and can change much with that order."], "caution": "The crystal's structure or ground state is in some doubt; see the notes after the results.", "values": {"plasma_frequency_eV": 2.38, "rms_fermi_velocity_1e5_m_per_s": 2.38, "resistivity_times_mean_free_path_1e-16_ohm_m2": 22.1, "lowest_plasma_frequency_eV": 1.73, "highest_plasma_frequency_eV": 3.05, "resistivity_times_mean_free_path_along_best_axis_1e-16_ohm_m2": 14.3, "resistivity_times_mean_free_path_along_worst_axis_1e-16_ohm_m2": 38.8, "spin_polarisation_of_current_percent": -9}, "structure": {"cell": {"a": 4.417, "b": 14.23, "c": 5.828}, "sites": [["Ti", "4a", 0, 0, 0], ["Ti", "4c", 0, 0.395, 0.25], ["Ti", "8f", 0, 0.2013, 0.5042], ["In", "4c", 0, 0.608, 0.25], ["N", "4c", 0, 0.8997, 0.25]], "relaxed_in": "r²SCAN", "starting_structure": "a calculated one from the Alexandria database"}, "ground_state": {"method": "r²SCAN", "program": "dft", "energy_above_hull_meV_per_atom": 66, "magnetic_order": "ferrimagnetic", "kind_of_order_is_decided_in_this_method": false}, "notes_on_the_results": {"notes": ["The plasma frequency is 3.05 eV along a, 2.17 along c and 1.73 along b, with a root mean square of 2.38.", "The resistivity times λ is 14.3 × 10⁻¹⁶ Ω m² along a, 25.1 along c and 38.8 along b, with a harmonic mean of 22.1.", "The mean plasma frequency is 1.60 eV for the majority spin and 1.76 eV for the minority spin, which add in squares. In these sums the two spins have 0.28 and 0.31 states per eV and atom, with root-mean-square velocities of 2.32 and 2.43 × 10⁵ m/s. With one relaxation time, the current's spin polarisation is 9%, in favour of the minority spin.", "The remaining notes are on the crystal's structure and ground state.", "DFT often gives a metal weak moments that the real one lacks, so this one's may not be real."]}, "run_times": {"this_property": ["r²SCAN single point with band energies, 5 runs (12 atoms, 480 k-points, spin-polarised): from 27 s (bands at 216 k-points) to 44 s (bands at 509 k-points) on 16 vCPUs (AMD EPYC), summing to 3.0 min.", "BoltzTraP2, band interpolation and Boltzmann transport, 3 runs (12 atoms, 15 bands): from 5 s (83 irreducible k-points) to 6 s (509 irreducible k-points) on 4 vCPUs (Intel Xeon), summing to 16 s.", "Together these used 48 vCPU-minutes."]}}